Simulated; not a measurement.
{"formula": "RbCoF3", "space_group": "Pm-3m", "property": "relaxed structure and ground state", "method": {"name": "AM05", "program": "VASP 6.6.1", "in_general": "The crystal is relaxed with density functional theory in VASP, a plane-wave PAW code, using AM05, a GGA functional, with spin. DFT starts from a learned potential's guess (PET-MAD or PET-OMat) where that lies near the starting structure, and from the starting structure too where the guess goes far. A few collinear magnetic orders are tried wherever a moment survives, and the relaxation keeps the starting symmetry unless such an order lowers it. All this is at 0 K, for perfectly ordered crystals, without zero-point energy, spin–orbit coupling, a Hubbard U or long-range dispersion forces. VASP gives the energies, forces and stresses, and our own optimiser moves the atoms and the cell, with the stress corrected for the finite cutoff.", "caveats": ["The ground state's runs didn't search the filling of the open d or f shell, so a state of lower energy, perhaps with a gap, may have been missed."]}, "values": {"volume_Å3_per_atom": 13.82, "density_g_per_cm3": 4.84, "band_gap_eV": 0.0, "magnetic_order": "antiferromagnetic", "net_spin_moment_μB_per_formula_unit": 0.0, "largest_atomic_spin_moment_μB": 2.47}, "structure": {"cell": {"a": 4.104}, "sites": [["Rb", "1a", 0, 0, 0], ["Co", "1b", 0.5, 0.5, 0.5], ["F", "3c", 0, 0.5, 0.5]], "relaxed_in": "AM05", "starting_structure": "a calculated one from the Materials Cloud three-dimensional crystals database, as copied in the data set Massive Atomic Diversity", "before_relaxation": {"space_group": "Pm-3m", "cell": {"a": 4.081}, "sites": [["Rb", "1a", 0, 0, 0], ["Co", "1b", 0.5, 0.5, 0.5], ["F", "3c", 0, 0.5, 0.5]]}}, "notes_on_the_results": {"notes": ["Relaxed RbCoF₃: space group Pm-3m, 5 atoms in the primitive cell, 13.82 Å³ per atom, 4.84 g/cm³", "Neighbours: Rb has 12 F at 2.90 Å [RbF₁₂ cuboctahedron]. Co has 6 F at 2.05 Å [CoF₆ octahedron]. F has 2 Co at 2.05 Å (180° apart) and 4 Rb at 2.90 Å. The shortest Rb–Co distance is 3.55 Å.", "Elemental F couldn't be calculated in AM05, so there is no formation energy.", "Magnetism: antiferromagnetic, with no net moment. Spins are opposed in 2/3 of the Co–Co pairs at 4.10 Å and in 2/3 at 5.80 Å. The spins form alternating (110) layers, 2.9 Å apart. The pairs that F bridges at over 140° are Co–F–Co at 4.10 Å (180°), 2/3 opposed. The moments within atomic spheres, whose radii are about 0.4 of each atom's shortest bond and so grow with it, are Co ±2.47; F ±0.11 and 0.00 μB.", "This is the lowest state found from 15 collinear starts. On the structure relaxed from parallel spins, rougher runs with fewer k-points give the states these energies in meV per Co, by the share of Co–Co pairs that are opposed: this order (2/3 at 4.11 Å), −37; half at 4.11 Å, −36; 1/3 at 4.11 Å, −31; parallel, 0; all at 4.11 Å, +0.7. With each relaxed and with the full k-points, this state lies 46 meV per Co below parallel spins. The list leaves out the state without moments, which lies at +843.", "The Co ions lie on a symmetry axis with their d level partly filled. Uniform strains that split it led to no clearly lower state, but only parallel spins, which gained nothing by it, were started from a Jahn–Teller distortion that alternates from ion to ion. So AM05 could have missed a gap that needs such a distortion, or an order of the orbitals or charges.", "This order strains the crystal by up to 2.3%, which is averaged out in the structure above. Before that averaging, Co has 6 F (2 at 2.00 and 4 at 2.08 Å).", "Band gap (AM05): none, so it is a metal. The density of states at the Fermi level, averaged over about 0.1 eV, is 1.49 per eV per atom."]}, "run_times": {"this_calculation": ["VASP, AM05 single point, 22 runs: from 11 s (5 atoms, 256 k-points, light settings) to 9.4 min (10 atoms, 4×4×4 k-mesh, spin-polarised, light settings) on 16 vCPUs, summing to 27 min.", "VASP, AM05 single point (20 atoms, 64 k-points, spin-polarised, light settings): 2.5 min on 32 vCPUs (Intel Xeon).", "The learned potential PET-OMat, finite-difference Hessian to precondition DFT's relaxation, 4 runs: from 9 s (5 atoms) to 12 s (10 atoms) on 4 vCPUs (Intel Xeon), summing to 40 s.", "VASP, AM05 relaxation, 4 runs (spin-polarised): from 49 s (5 atoms, 7×7×7 k-mesh, 2 steps) to 31 min (10 atoms, 144 k-points, 5 steps) on 16 vCPUs, summing to 48 min.", "VASP, AM05 single point with band energies (10 atoms, 320 k-points, bands at 108 k-points, spin-polarised): 4.8 min on 16 vCPUs (Intel Xeon).", "Together these used 23 vCPU-hours."]}}